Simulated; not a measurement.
{"formula": "BaSr2Eu2Cl10", "space_group": "I4/mmm", "property": "effective masses", "method": {"name": "r²SCAN+rVV10 without spin–orbit coupling or phonons, as the bare bands' conductivity masses, averaged over each edge's carriers at 300 K", "program": "The DFT code and BoltzTraP2 26.3.1", "known_error": "We have no test on magnets or on bands as narrow as its holes', whose masses depend strongly on the functional, and whose real carriers often hop as small polarons."}, "notes": ["A carrier's mass is the harmonic mean over directions.", "The distance to the next band is the least at one k-point, among the states within 0.1 eV of the edge.", "A density-of-states mass is that of one band with both spins which would hold as many carriers.", "Spin–orbit coupling on its heavy atoms can change the masses markedly.", "The moments are held in their order, which a real crystal may have lost at 300 K. Another order, even of nearly the same energy, can halve or double a heavy mass.", "Values are capped at 50 mₑ. A heavier mass is only rough, and the interpolation's noise can make it far too light.", "r²SCAN+rVV10 puts europium's filled 4f states too high, so the holes here may be theirs where a real crystal's aren't.", "Coordinates of k are in the reciprocal axes of the conventional cell.", "The remaining notes are on the crystal's structure and ground state.", "r²SCAN can make the volume of a compound of divalent Eu 5% too small.", "r²SCAN puts europium's filled 4f states too high, so the real gap may be much wider than r²SCAN's.", "r²SCAN+rVV10 can choose the wrong magnetic order, or give one to a crystal that really has none."], "caution": "Some of these results are doubtful; see the notes after them.", "values": {"electron_mass_mₑ": 1.2, "electron_masses_by_direction_mₑ": {"in the ab plane": 0.78, "along c": "over 50"}, "electron_density_of_states_mass_mₑ": 1.2, "effective_density_of_conduction_states_at_300_K_per_cm3": 3.1e+19, "conduction_bottom_at": "zone-boundary point k = (0.5, 0.5, 0)", "distance_to_the_next_conduction_band_of_its_spin_eV": 0.28, "distance_to_the_conduction_bottom_of_the_other_spin_eV": 0.15, "hole_mass_mₑ": "over 50", "hole_masses_by_direction_mₑ": {"in the ab plane": "over 50", "along c": "over 50"}, "hole_density_of_states_mass_mₑ": 16, "effective_density_of_valence_states_at_300_K_per_cm3": 1.5e+21, "valence_top_at": "zone-boundary point k = (0.5, 0.5, 0)", "distance_to_the_next_valence_band_of_its_spin_eV": 0.0, "distance_to_the_valence_top_of_the_other_spin_eV": "over 3"}, "structure": {"cell": {"a": 4.941, "c": 35.106}, "sites": [["Ba", "2a", 0, 0, 0], ["Sr", "4e", 0, 0, 0.2006], ["Eu", "4e", 0, 0, 0.3975], ["Cl", "4d", 0, 0.5, 0.25], ["Cl", "8g", 0, 0.5, 0.0539], ["Cl", "8g", 0, 0.5, 0.1513]], "relaxed_in": "r²SCAN+rVV10", "starting_structure": "a calculated one, made by putting other elements into a structure from the Materials Project or the Crystallography Open Database and relaxing it with the learned potential PET-OMat"}, "ground_state": {"method": "r²SCAN+rVV10", "program": "dft", "energy_above_hull_meV_per_atom": 23, "magnetic_order": "ferromagnetic", "kind_of_order_is_decided_in_this_method": false}, "notes_on_the_results": {"notes": ["Electrons, whose edge lies at the zone-boundary point k = (0.5, 0.5, 0): 0.78 mₑ in the ab plane and 150 along c, with a harmonic mean of 1.17. Their density-of-states mass, that of one band with both spins which would hold as many carriers as all their valleys do, is 1.16 mₑ. At the edge's own wavevector, the next band of its spin lies 0.42 eV higher. Among the states within 0.1 eV of the edge, that vertical distance falls to about 0.28 eV. The other spin's edge lies about 0.15 eV higher.", "Holes, whose edge lies at the zone-boundary point k = (0.5, 0.5, 0): 65 mₑ in the ab plane and 6900 along c, with a harmonic mean of 98. Their density-of-states mass, that of one band with both spins which would hold as many carriers as all their valleys do, is 15.6 mₑ. Two bands of one spin meet at the edge, to within 5 meV. The other spin's edge lies about 4.09 eV lower.", "The gap of these bands, 1.37 eV, is well under HSE06's, 3.65, so their edges may be other states than the real ones, or have other shapes.", "The remaining notes are on the crystal's structure and ground state.", "The magnetic order is undecided, since the lowest states are too close to rank with confidence.", "The gap depends on the order: in r²SCAN+rVV10 and on the same k-points, another state, with opposed spins and no net moment, has a gap that is 0.07 eV wider."]}, "run_times": {"this_property": ["r²SCAN+rVV10 single point with band energies, 6 runs (15 atoms, 128 k-points, spin-polarised): from 11 s (bands at 1 k-point) to 2.1 min (bands at 320 k-points) on 16 vCPUs, summing to 5.3 min.", "BoltzTraP2, band interpolation and Boltzmann transport (15 atoms, 18 bands, 164 irreducible k-points): 6 s on 4 vCPUs (Intel Xeon).", "Together these used 85 vCPU-minutes."]}}